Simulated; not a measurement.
{"formula": "Ba4AlSi3", "space_group": "Pmm2", "property": "relaxed structure and formation energy", "method": {"name": "r²SCAN", "program": "dft", "known_error": "On alloys and other crystals with few anions or none in our tests, it missed measured formation enthalpies by 0.05 eV per atom and volumes by 1.5% on average. Its competing phases and elements may have used any of our builds. Put on one zero, their energies agreed within 0.13 meV per atom in nine of ten, but about one magnetic run in fifty ended in another state."}, "notes": ["A learned potential took the relaxation's first steps, and DFT finished it. No distortion of lower symmetry was looked for, except any that an order of spins or orbitals brings, so the crystal may be unstable against one.", "The hull is built from a list of measured and predicted phases of these elements, in the same method. Most of those were relaxed by a learned potential and then loosely by DFT, which in a few left the potential's cell as it was.", "The states at the Fermi level are averaged over about 0.1 eV.", "A label such as Ba1 counts that element's sites, in the structure's order.", "The formation energy is relative to bcc Ba, fcc Al and diamond Si.", "Our list of phases has no other structure of this formula, so none was compared."], "caution": "Some of these results are doubtful; see the notes after them.", "values": {"formation_energy_eV_per_atom": -0.459, "energy_above_hull_meV_per_atom": 26, "cohesive_energy_eV_per_atom": 3.68, "band_gap_eV": 0.0, "states_at_fermi_level_per_eV_per_atom": 0.31, "unenhanced_sommerfeld_coefficient_mJ_per_K2_per_mol_of_atoms": 0.73, "density_g_per_cm3": 4.13, "volume_Å3_per_atom": 33.24, "magnetic_order": "ferromagnetic", "kind_of_order_is_decided_in_this_method": false, "net_moment_μB_per_formula_unit": 0.7, "dimensions_of_bonding": 3, "is_polar": true, "nearest_neighbours_Å": {"Si–Si": 2.53, "Al–Si": 2.56, "Ba–Si": 3.44, "Ba–Al": 3.5}, "neighbours": {"Ba1": "6 Si (4 at 3.44 and 2 at 3.45 Å), 8 Ba (2 at 3.93, 2 at 4.24 and 4 at 4.33 Å) and 1 Al at 3.94 Å", "Ba2": "5 Si (4 at 3.46 and 1 at 3.62 Å), 2 Al at 3.53 Å and 8 Ba (2 at 4.18 and 6 at 4.24 Å)", "Ba3": "7 Si (4 at 3.45, 2 at 3.46 and 1 at 3.68 Å) and 8 Ba (2 at 3.93 and 6 at 4.24 Å)", "Ba4": "4 Al at 3.50 Å, 3 Si (2 at 3.61 and 1 at 3.76 Å) and 8 Ba (2 at 4.18, 2 at 4.24 and 4 at 4.33 Å)", "Al": "2 Si at 2.56 Å (112° apart) and 7 Ba (4 at 3.50, 2 at 3.53 and 1 at 3.94 Å)", "Si1 and Si3": "2 Si at 2.53 Å (114° apart) and 7 Ba at 3.44 to 3.76 Å", "Si2": "2 Al at 2.56 Å (112° apart) and 7 Ba (4 at 3.46, 2 at 3.61 and 1 at 3.68 Å)"}, "lowest_mixture_of_other_formulas": [{"formula": "Ba3Al2Si2", "space_group": "Immm", "share_of_atoms": 0.438, "formation_energy_eV_per_atom": -0.46, "structure_is_from": "the Materials Project"}, {"formula": "Ba3Si2", "space_group": "P4_32_12", "share_of_atoms": 0.312, "formation_energy_eV_per_atom": -0.484, "structure_is_by_analogy": true}, {"formula": "BaSi", "space_group": "Cmcm", "share_of_atoms": 0.25, "formation_energy_eV_per_atom": -0.531, "structure_is_from": "the Materials Project"}], "energy_above_that_mixture_meV_per_atom": 26}, "structure": {"cell": {"a": 4.244, "b": 5.069, "c": 12.359}, "sites": [["Ba", "1a", 0, 0, 0], ["Ba", "1b", 0, 0.5, 0.4823], ["Ba", "1c", 0.5, 0, 0.2677], ["Ba", "1d", 0.5, 0.5, 0.7732], ["Al", "1a", 0, 0, 0.6812], ["Si", "1b", 0, 0.5, 0.1891], ["Si", "1c", 0.5, 0, 0.5655], ["Si", "1d", 0.5, 0.5, 0.0777]], "relaxed_in": "r²SCAN", "before_relaxation": {"source": "a calculated one from the Alexandria database", "space_group": "Pmm2", "cell": {"a": 4.234, "b": 5.061, "c": 12.492}, "sites": [["Ba", "1a", 0, 0, 0], ["Ba", "1b", 0, 0.5, 0.484], ["Ba", "1c", 0.5, 0, 0.2685], ["Ba", "1d", 0.5, 0.5, 0.7758], ["Al", "1a", 0, 0, 0.681], ["Si", "1b", 0, 0.5, 0.1899], ["Si", "1c", 0.5, 0, 0.5672], ["Si", "1d", 0.5, 0.5, 0.0781]]}}, "notes_on_the_results": {"notes": ["The relaxed crystal is itself among the listed phases, one from Alexandria.", "The magnetic order is undecided, since no order with opposed spins was tried. DFT often gives a metal weak moments that the real one lacks, so this one's may not be real."]}, "run_times": {"relaxation_and_ground_state": ["The learned potential PET-MAD, first guess at the structure, which DFT may not use (8 atoms): 15 s on 4 vCPUs (AMD EPYC).", "r²SCAN single point, 6 runs (8 atoms): from 6 s (120 k-points, light settings) to 37 s (336 k-points, spin-polarised) on 4 vCPUs, summing to 1.7 min.", "r²SCAN relaxation, 2 runs (8 atoms, 180 k-points): 16 s (4 steps) and 39 s (spin-polarised, 5 steps) on 4 vCPUs.", "r²SCAN single point with band energies (8 atoms, 336 k-points, bands at 177 k-points, spin-polarised): 37 s on 16 vCPUs (AMD EPYC).", "Together these used 21 vCPU-minutes."]}}